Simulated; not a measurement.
{"formula": "Rb7NaZn2O6", "space_group": "P-1", "property": "Bader charges", "method": {"name": "r²SCAN, with Bader's analysis of the density", "program": "our DFT code", "known_error": "In our tests on over 100 crystals, our DFT code's and VASP's mean charges of an element differed by 0.01 e in the median, and by about 0.3 e at most, in perchlorates, where our DFT code's match a calculation with all the electrons."}, "notes": ["A Bader charge is not an oxidation state: in a salt it's usually smaller, and in an alloy it also counts how the atoms share the space.", "Our own script averages the atoms' charges, and gives any maximum of the density on a bond between two like atoms of a non-metal or metalloid to those atoms.", "The remaining notes are on the crystal's structure and ground state.", "The gap of an oxide of Zn, Cd, In or tetravalent Sn in r²SCAN is often half the real one."], "structure": {"cell": {"a": 7.088, "b": 9.402, "c": 11.204, "alpha": 105.83, "beta": 91.97, "gamma": 108.87}, "sites": [["Rb", "2i", 0.0137, 0.3774, 0.3149], ["Rb", "2i", 0.0264, 0.0173, 0.3162], ["Rb", "2i", 0.0634, 0.8391, 0.022], ["Rb", "2i", 0.2854, 0.563, 0.0896], ["Rb", "2i", 0.4517, 0.1651, 0.5972], ["Rb", "2i", 0.4653, 0.9839, 0.8141], ["Rb", "2i", 0.473, 0.6346, 0.6313], ["Na", "2i", 0.1966, 0.3869, 0.7834], ["Zn", "2i", 0.0814, 0.7533, 0.438], ["Zn", "2i", 0.4115, 0.2528, 0.0584], ["O", "2i", 0.1537, 0.7461, 0.2748], ["O", "2i", 0.1986, 0.3272, 0.5531], ["O", "2i", 0.2224, 0.1778, 0.162], ["O", "2i", 0.2715, 0.8364, 0.5831], ["O", "2i", 0.3099, 0.6723, 0.8786], ["O", "2i", 0.3189, 0.2479, 0.8946]], "relaxed_in": "r²SCAN", "starting_structure": "a calculated one from the Materials Project"}, "values": {"mean_charges_e": {"Rb": 0.79, "Na": 0.85, "Zn": 1.03, "O": -1.41}, "mean_basin_volumes_Å3": {"Rb": 26.0, "Na": 9.4, "Zn": 14.0, "O": 19.4}}, "ground_state": {"method": "r²SCAN", "program": "our DFT code", "energy_above_hull_meV_per_atom": 1, "magnetic_order": "none"}, "run_times": {"this_property": ["Our DFT code, r²SCAN single point with Bader charges (32 atoms, 72 k-points): 33 s on 16 vCPUs (AMD EPYC)."]}}